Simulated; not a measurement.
{"formula": "K3Sr2PuO6", "space_group": "C2/m", "property": "relaxed structure and formation energy", "method": {"name": "r²SCAN", "program": "dft", "known_error": "On compounds of Pa to Cm in our tests, with or without rVV10, it missed over 50 measured formation enthalpies by 0.07 to 0.08 eV per atom and 147 volumes by 2.2% on average."}, "notes": ["A learned potential took the relaxation's first steps, and DFT finished it. No distortion of lower symmetry was looked for, except any that an order of spins or orbitals brings, so the crystal may be unstable against one.", "The values with spin–orbit coupling rest on a further run, with no atom moved and the spins started along c. All the others leave it out. With Pa to Cm we haven't tested the coupling's effect on the formation energy against measurement, and it can differ much between functionals and between programs.", "The hull is built from a list of measured and predicted phases of these elements, in the same method. Most of those were relaxed by a learned potential and then loosely by DFT, which in a few left the potential's cell as it was.", "In our tests the cohesive energies of Th to Cm missed by up to 1 eV per atom.", "The density takes Pu's mass number as 244.", "A label such as K1 counts that element's sites, in the structure's order.", "The formation energy is relative to bcc K, fcc Sr (ferromagnetic in r²SCAN, unlike the real metal; the moments lower that metal by about 8 meV per Sr atom), distorted δ-Pu (not its usual form, antiferromagnetic in r²SCAN, unlike the real metal) and O₂ molecules.", "Our list of phases has no other structure of this formula, so none was compared.", "A partly filled 5f shell has several states in r²SCAN, and a calculation can end in one that is up to 0.1 eV per atom above the lowest, with another gap and another ranking of the magnetic orders.", "The moments on plutonium are the spins alone, without the orbital moment, which opposes the spin and is usually as large or larger. The real moments on plutonium, and their order, may be quite different, or they may vanish.", "Plutonium has no stable isotope, so this crystal is radioactive.", "Its gap is called direct or indirect in the zone of the magnetic cell, which is twice as large as the crystal's primitive cell and folds its bands. r²SCAN puts the filled 5f levels of plutonium too high and the empty ones too low, so the real gap may be much wider than r²SCAN's, as it was by 1.5 to 2 eV in our tests of three dioxides.", "r²SCAN can choose the wrong magnetic order, or give one to a crystal that really has none."], "values": {"formation_energy_eV_per_atom": -2.594, "energy_above_hull_meV_per_atom": 0, "cohesive_energy_eV_per_atom": 4.8, "band_gap_eV": 1.38, "gap_is_direct": true, "least_direct_gap_eV": 1.38, "density_g_per_cm3": 5.02, "volume_Å3_per_atom": 17.45, "magnetic_order": "antiferromagnetic", "kind_of_order_is_decided_in_this_method": true, "net_moment_μB_per_formula_unit": 0.0, "formation_energy_with_spin_orbit_eV_per_atom": -2.623, "band_gap_with_spin_orbit_eV": 1.33, "dimensions_of_bonding": 3, "is_polar": false, "nearest_neighbours_Å": {"Pu–O": 2.17, "Sr–O": 2.53, "K–O": 2.72}, "neighbours": {"K1": "6 O (4 at 2.72 and 2 at 3.04 Å) [KO₆ octahedron, uneven bonds, angles 71 to 109°]", "K2": "6 O (4 at 2.73 and 2 at 3.02 Å) [KO₆ octahedron, uneven bonds, angles 70 to 103°]", "Sr": "6 O at 2.53 Å [SrO₆ octahedron, angles 73 to 100°]", "Pu": "6 O (2 at 2.17 and 4 at 2.18 Å) [PuO₆ octahedron]", "O1": "1 Pu at 2.17 Å, 2 Sr at 2.53 Å and 3 K (2 at 2.73 and 1 at 3.04 Å)", "O2": "1 Pu at 2.18 Å, 2 Sr at 2.53 Å and 3 K (1 at 2.72, 1 at 2.73 and 1 at 3.02 Å)"}, "shortest_distances_of_other_pairs_Å": {"K–K": 3.61, "Sr–Pu": 3.61, "Sr–Sr": 3.61, "K–Sr": 3.72, "K–Pu": 3.72}, "lowest_mixture_of_other_formulas": [{"formula": "K3PuO4", "space_group": "Cmmm", "share_of_atoms": 0.667, "formation_energy_eV_per_atom": -2.341, "structure_is_from": "OQMD"}, {"formula": "SrO", "space_group": "Fm-3m", "share_of_atoms": 0.333, "formation_energy_eV_per_atom": -2.976, "structure_is_from": "the Materials Project"}], "energy_above_that_mixture_meV_per_atom": -41}, "structure": {"cell": {"a": 6.26, "b": 10.839, "c": 6.522, "beta": 108.83}, "sites": [["K", "2a", 0, 0, 0], ["K", "4g", 0, 0.3337, 0], ["Sr", "4h", 0, 0.1668, 0.5], ["Pu", "2d", 0, 0.5, 0.5], ["O", "4i", 0.2745, 0, 0.6916], ["O", "8j", 0.2102, 0.3546, 0.6938]], "relaxed_in": "r²SCAN", "before_relaxation": {"source": "a calculated one from the Alexandria database", "space_group": "C2/m", "cell": {"a": 6.309, "b": 10.927, "c": 6.602, "beta": 108.77}, "sites": [["K", "2a", 0, 0, 0], ["K", "4g", 0, 0.3351, 0], ["Sr", "4h", 0, 0.1669, 0.5], ["Pu", "2d", 0, 0.5, 0.5], ["O", "4i", 0.275, 0, 0.6901], ["O", "8j", 0.2094, 0.355, 0.6931]]}}, "notes_on_the_results": {"notes": ["Through its 6 O, Sr shares edges with 3 Sr and 3 Pu. Through its 6 O, Pu shares edges with 6 Sr. That count leaves out K.", "The relaxed crystal is itself among the listed phases, one from Alexandria."]}, "run_times": {"relaxation_and_ground_state": ["The learned potential PET-OMat, first guess at the structure, which DFT may not use (12 atoms): 10 s on 4 vCPUs (AMD EPYC).", "r²SCAN single point, 7 runs: from 12 s (12 atoms, 45 k-points, light settings) to 91 s (24 atoms, 24 k-points, spin-polarised, light settings) on 4 vCPUs (Intel Xeon), summing to 5.2 min.", "r²SCAN single point, 12 runs (spin-polarised): from 31 s (24 atoms, 24 k-points, light settings) to 16 min (24 atoms, 108 k-points) on 16 vCPUs (Intel Xeon), summing to 29 min.", "r²SCAN relaxation (12 atoms, 45 k-points, spin-polarised, 6 steps): 49 s on 16 vCPUs (Intel Xeon).", "r²SCAN single point with band energies, 3 runs (24 atoms, spin-polarised): from 69 s (18 k-points, bands at 12 k-points) to 8.1 min (108 k-points, bands at 106 k-points) on 16 vCPUs, summing to 17 min.", "r²SCAN+SOC single point with band energies (24 atoms, 18 k-points, bands at 12 k-points): 23 min on 16 vCPUs (Intel Xeon).", "Together these used 19 vCPU-hours."]}}